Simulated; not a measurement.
{"formula": "FeCl2·2H2O", "space_group": "C2/m", "property": "magnetic ground state among collinear orders", "method": {"name": "r²SCAN+U+rVV10 (U = 2.5 eV on Fe)", "program": "dft", "known_error": "On oxides and halides with a U in our tests, it told rightly whether a magnet has a net moment or is an antiferromagnet in 158 of 184, missed measured ordered moments by 0.3 μB on average, and gave an order to 10 of 11 that really have none. Its competing phases and elements may have used one too. Put on one zero, their energies agreed within 0.13 meV per atom in nine of ten, but about one magnetic run in fifty ended in another state."}, "notes": ["The moments are spins alone, and a site's is that within a sphere whose radius is about 0.4 of its atom's shortest bond.", "In our tests on oxides, the gap in r²SCAN with a U missed measured ones by 0.5 eV on average, and was about as often too wide as too narrow."], "caution": "Some of these results are doubtful; see the notes after them.", "values": {"magnetic_order": "antiferromagnetic", "kind_of_order_is_decided_in_this_method": true, "net_moment_μB_per_formula_unit": 0.0, "site_moments_μB": {"Fe": [3.44, -3.44], "Cl": [0.04, -0.04]}, "list_of_orders": [{"order": "the ground state's order (spins opposed in none of the Fe–Fe pairs at 3.63 Å, all at 5.53 Å and all at 6.35 Å)", "energy_meV_per_magnetic_atom": -2.1}, {"order": "spins opposed in none of the Fe–Fe pairs at 3.63 Å, half at 5.53 Å and half at 6.35 Å", "energy_meV_per_magnetic_atom": -1.3}, {"order": "spins opposed in half of the Fe–Fe pairs at 3.63 Å, half at 5.53 Å and all at 6.35 Å", "energy_meV_per_magnetic_atom": -0.8}, {"order": "parallel spins", "energy_meV_per_magnetic_atom": 0}, {"order": "spins opposed in all of the Fe–Fe pairs at 3.63 Å, none at 5.53 Å and all at 6.35 Å", "energy_meV_per_magnetic_atom": 1.0}]}, "measured": ["Measured: saturation moment per atom 0.4722 μB (in a saturating field, 4 K, static-field magnetization)."], "structure": {"cell": {"a": 7.184, "b": 8.418, "c": 3.634, "beta": 97.61}, "sites": [["Fe", "2a", 0, 0, 0], ["O", "4g", 0, 0.2437, 0], ["H", "8j", 0.0841, 0.3121, 0.1629], ["Cl", "4i", 0.2442, 0, 0.5521]], "relaxed_in": "r²SCAN+U+rVV10 (U = 2.5 eV on Fe)", "starting_structure": "a measured one from the Crystallography Open Database"}, "ground_state": {"method": "r²SCAN+U+rVV10", "program": "dft", "energy_above_hull_meV_per_atom": 0}, "notes_on_the_results": {"notes": ["By their coarse meshes of k-points, the list's energies can be several meV off.", "Spins are parallel out to 3.63 Å, and opposed in all of the Fe–Fe pairs at 5.53 Å and in all at 6.35 Å. The spins form alternating (010) layers, 4.2 Å apart.", "This is the lowest state found from nine collinear starts. The list's distances and energies, per Fe, are from rougher runs with fewer k-points, on the structure relaxed from parallel spins. With the full k-points, and relaxed only where that promised a gain, this state lies 2.2 meV per Fe below parallel spins. Relaxing this order promised next to no gain, so its structure is the one to which the parallel start relaxed. The list leaves out further states, from +0.9 up.", "The electrons with a U may settle in several states, and this is the lowest that a search found in this cell."]}}